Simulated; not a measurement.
{"formula": "Zr3Co2PtAl3", "space_group": "P-62m", "property": "altermagnetism and spin splitting", "method": {"name": "r²SCAN", "program": "dft", "known_error": "Its classing of a given order agreed with a second analysis for all 137 antiferromagnets in our tests, and r²SCAN overstated the largest splitting by 40% in the one metal that we set against photoemission (Yang et al., arXiv:2405.12575)."}, "notes": ["The remaining notes are on the crystal's structure and ground state.", "r²SCAN puts the magnetic metals Cr, Fe and Co too low in energy beside many of their compounds, so one that has been made can seem unstable, most of all where that element is among its competing phases.", "r²SCAN can give a metal moments that are too large, or that the real one lacks, and can choose the wrong order."], "caution": "Some of these results are doubtful; see the notes after them.", "values": {"is_altermagnet": true, "largest_spin_moment_within_a_sphere_μB": 1.13, "wave_type": "i", "mean_splitting_in_the_top_1_eV_of_filled_states_eV": 0.014, "mean_splitting_in_the_bottom_1_eV_of_empty_states_eV": 0.007, "largest_splitting_in_those_filled_states_eV": 0.105, "largest_spin_polarisation_of_a_current_percent": 0, "is_clearly_below_other_sorts_of_order": null, "best_other_order_less_best_altermagnet_meV_per_magnetic_atom": 18}, "structure": {"cell": {"a": 7.068, "c": 3.441}, "sites": [["Zr", "3f", 0.4091, 0, 0], ["Co", "2d", "1/3", "2/3", 0.5], ["Pt", "1a", 0, 0, 0], ["Al", "3g", 0.7352, 0, 0.5]], "relaxed_in": "r²SCAN", "starting_structure": "a calculated one from the Open Quantum Materials Database"}, "ground_state": {"method": "r²SCAN", "program": "dft", "energy_above_hull_meV_per_atom": 19, "magnetic_order": "antiferromagnetic"}, "notes_on_the_results": {"notes": ["Those differ slightly, which adds to the error of any difference between the runs, and can by itself fail a check.", "In the calculated order, spins are parallel out to 3.44 Å, and opposed in all of the Co–Co pairs at 4.08 Å and in all at 5.34 Å. The real crystal's pattern can be another.", "It is an altermagnet, of i-wave type. No translation or inversion takes one spin's atoms to the other's, but a twofold rotation does. So the two spins' bands are split, with a sign that changes across six surfaces through Γ. Of the orders that were searched, the best that isn't an altermagnet lies 18 meV per Co higher. That compares the best order of each sort on the structure and k-points of the search's rougher runs, and so leaves out what each gains by relaxing. An order that alternates from cell to cell is no altermagnet. For each of the 3 distinct ways to double the cell, the one that is most like this order was also run, with no atom moved from this order's own relaxed structure. The lowest of those, which alternates across the (100) planes, lies 19 meV per Co higher. The energy that is given for the best other order counts the lowest of the doubled cells too.", "The splittings leave out spin–orbit coupling, and are between each band and the same band of the other spin at its k-point. A mean splitting is over a mesh of 1,009 k-points that is skewed to keep off the planes where symmetry allows no splitting. The largest splitting found in the top 1 eV of the filled states is 0.10 eV, between −0.41 and −0.31 eV from the Fermi level, at a point near k = (0.23, 0.12, 0.25). Bands are paired in order of energy, which understates a splitting where they cross. By its symmetry, a current is unpolarised in every direction. Here k is in the reciprocal axes of the conventional cell."]}, "run_times": {"this_property": ["r²SCAN single point with band energies (9 atoms, 686 k-points, bands at 504 k-points, spin-polarised): 37 s on 16 vCPUs (AMD EPYC).", "r²SCAN single point (9 atoms, 432 k-points, spin-polarised): 37 s on 4 vCPUs (AMD EPYC).", "r²SCAN single point, 4 runs (18 atoms, spin-polarised): from 30 s (6×6×6 k-mesh) to 45 s (216 k-points) on 16 vCPUs (AMD EPYC), summing to 2.7 min.", "r²SCAN single point (18 atoms, 6×6×6 k-mesh, spin-polarised): 39 s on 16 vCPUs (AMD EPYC).", "Together these used 66 vCPU-minutes."]}}